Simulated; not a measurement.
{"formula": "CsUOSe2", "space_group": "P2_1/m", "property": "effective masses", "method": {"name": "r²SCAN+rVV10 without spin–orbit coupling or phonons, as the bare bands' conductivity masses, averaged over each edge's carriers at 300 K", "program": "The DFT code and BoltzTraP2 26.3.1"}, "notes": ["A carrier's mass is the harmonic mean over directions.", "The distance to the next band is the least at one k-point, among the states within 0.1 eV of the edge.", "The moments are held in their order, which a real crystal may have lost at 300 K. Another order, even of nearly the same energy, can halve or double a heavy mass.", "Values are capped at 50 mₑ. A heavier mass is only rough, and the interpolation's noise can make it far too light.", "In reality an actinide's 5f bands are much changed by spin–orbit coupling and by correlation, which are left out, so the figures for any edge that is made of them are only a rough guide.", "The remaining notes are on the crystal's structure and ground state.", "A partly filled 5f shell has several states in r²SCAN, and a calculation can end in one that is up to 0.1 eV per atom above the lowest, with another gap and another ranking of the magnetic orders.", "The ground state's moments on uranium are the spins alone, without the orbital moments that spin–orbit coupling brings. The real moments on uranium, and their order, may be quite different, or they may vanish.", "r²SCAN puts the filled 5f levels of uranium too high and the empty ones too low, so the real gap may be much wider than r²SCAN's.", "With spin–orbit coupling a gap in r²SCAN+rVV10 is usually too narrow, so it needn't be nearer the real one than the gap without.", "r²SCAN+rVV10 can choose the wrong magnetic order, or give one to a crystal that really has none."], "caution": "Some of these results are doubtful; see the notes after them.", "structure": {"cell": {"a": 7.938, "b": 4.278, "c": 9.516, "beta": 105.15}, "sites": [["Cs", "2e", 0.1868, 0.25, 0.3202], ["U", "2e", 0.3129, 0.25, 0.8342], ["O", "2e", 0.074, 0.25, 0.7833], ["Se", "2e", 0.665, 0.25, 0.3505], ["Se", "2e", 0.681, 0.25, 0.9574]], "relaxed_in": "r²SCAN+rVV10", "starting_structure": "a calculated one from the Alexandria database"}, "values": {"electron_mass_mₑ": 24, "electron_masses_by_direction_mₑ": {"along b": 8.8, "along c": "over 50", "normal to the bc plane": "over 50"}, "electron_density_of_states_mass_mₑ": 13, "effective_density_of_conduction_states_at_300_K_per_cm3": 1.2e+21, "distance_to_the_next_conduction_band_of_its_spin_eV": 0.04, "hole_mass_mₑ": "over 50", "hole_masses_by_direction_mₑ": {"at 7° from the normal to the ab plane": "over 50", "along b": "over 50", "at 7° from a": "over 50"}, "hole_density_of_states_mass_mₑ": 27, "effective_density_of_valence_states_at_300_K_per_cm3": 3.5e+21, "distance_to_the_next_valence_band_of_its_spin_eV": 0.03}, "ground_state": {"method": "r²SCAN+rVV10", "program": "dft", "energy_above_hull_meV_per_atom": 64, "magnetic_order": "antiferromagnetic"}, "notes_on_the_results": {"notes": ["Electrons: 8.79 mₑ along b, 130 along c and 400 normal to the bc plane, with a harmonic mean of 24.2. Their density-of-states mass, with all bands and valleys, is 13.2 mₑ. At the edge's own wavevector, the next band of its spin lies 0.14 eV higher. Among the states within 0.1 eV of the edge, that vertical distance falls to about 0.04 eV.", "Holes: 1100 mₑ at 7° from the normal to the ab plane, 1800 along b and 3200 at 7° from a, with a harmonic mean of 1700. Their density-of-states mass, with all bands and valleys, is 27.1 mₑ. At the edge's own wavevector, the next band of its spin lies 0.04 eV lower. Among the states within 0.1 eV of the edge, that vertical distance falls to about 0.03 eV.", "HSE06 puts a band edge in another valley, so the masses may differ from these.", "The gap of these bands, 1.04 eV, is well under HSE06's, 2.59, so their edges may be other states than the real ones, or have other shapes.", "The magnetic cell is twice as large as the crystal's primitive cell. That folds the bands, so the next band can be the same one, brought from another wavevector."], "on_the_method": {"known_error": "We have no test on magnets or on bands as narrow as its electrons' and holes', whose masses depend strongly on the functional, and whose real carriers often hop as small polarons."}}, "run_times": {"this_property": ["r²SCAN+rVV10 single point with band energies, 5 runs (20 atoms, 60 k-points, spin-polarised): from 70 s (bands at 46 k-points) to 6.3 min (bands at 320 k-points) on 16 vCPUs, summing to 17 min.", "BoltzTraP2, band interpolation and Boltzmann transport (20 atoms, 14 bands, 218 irreducible k-points): 4 s on 4 vCPUs (Intel Xeon).", "Together these used 4.5 vCPU-hours."]}}